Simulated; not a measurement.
{"material": "Fm-3m VN(100) on P6₃/mmc PdTe(10-10)", "family": "joints between two conductors", "design": {"substrate": "PdTe", "film": "VN", "fit": 1}, "method": "One abrupt interface between two stoichiometric slabs in vacuum, at 0 K, with the film strained to the substrate. Indices are on the axes of each space group's standard setting. Each crystal was relaxed beforehand in r²SCAN+rVV10 in VASP. The learned potential PET-MAD ranked its faces and endings, and with D3 chose the arrangement, and but for magnetic metals and some other magnets set the film's thinning and inner displacements and each slab's far face, which DFT holds as they are. r²SCAN+rVV10 in our DFT code (PAW, 480 eV, dipole correction) relaxed up to 6 Å on each side of the interface, and the same atoms of each slab alone, for up to three pairs of endings. The values are those of the pair with the highest work of separation less the cost of its two cuts, which is the potential's less what the bare slabs gain in DFT.", "check_against_measurements": {"summary": "The works were compared with published values for 30 pairs. The 6 pairs of solid elements, whose values rest on estimated surface energies, were 0.27 J/m² off (root mean square), but the 24 of a metal on a carbide, nitride or boride, mostly measured as liquid drops and then raised by 28% (the median by which the solid metals' calculated surface energies exceed their liquids' measured surface tensions), were 1.3 J/m² too high on average, and their differences hardly beat predicting none (1.15 against 1.26 J/m²). The work functions of 41 faces, nearly all of elements, were 0.31 eV off, and 0.11 eV too low on average. Works between other compounds, and the distance, are unchecked. About a fifth of the library was added after this comparison: most of its magnets, ordered alloys and semimetals, every crystal of over 24 atoms, and those with Pr, Nd or a noble gas.", "properties": {"work of separation": {"bar": "missed, with an error in a change of 1.18 J/m², against a bar of 0.45 and 1.44 for predicting no change", "least_change_taken_as_resolved": "1.45 J/m²"}, "contact potential": {"bar": "missed, with an error in a change of 0.41 eV, against a bar of 0.30 and 0.82 for predicting no change", "least_change_taken_as_resolved": "0.45 eV"}}}, "warnings": ["VN is taken to have no magnetic order, and so has no spin here, whether or not r²SCAN would give it a moment.", "Nothing tests how far the two crystals would react in time, or whether this interface could be grown. Other faces, endings or oxygen contents can give very different values."], "substrate": {"formula": "PdTe", "space_group": "P6_3/mmc", "lattice_lengths_A": [4.17, 4.17, 5.708], "face": "(10-10)", "cells_in_the_ending": 1, "outer_planes_before_relaxing": "Te, Pd₂ at 1.2 Å, Te at 2.4 Å", "on_the_relaxed_bare_face": "each element's outermost atom lies at a depth of 0.0 Å for Te and 1.2 Å for Pd", "bare_work_function_eV": 4.96}, "film": {"formula": "VN", "space_group": "Fm-3m", "lattice_lengths_A": [4.099, 4.099, 4.099], "face": "(100)", "cells_in_the_ending": 1, "outer_planes_before_relaxing": "VN, VN at 2.0 Å", "on_the_relaxed_bare_face": "each element's outermost atom lies at a depth of 0.0 Å for N and 0.3 Å for V", "note": "The lattice lengths are the unstrained crystal's, and the bare levels the strained film's.", "bare_work_function_eV": 3.77}, "fit": "6 cells of VN(100) on 2 of PdTe(10-10), with [011] along [0001], in 47.6 Å² and 104 atoms; the film is strained by −1.5% and −4.1% in the plane and +1.8% along its normal", "values": {"work_of_separation_J_per_m2": 0.79, "shortest_distance_across_A": 2.86, "contact_potential_eV": -1.19}, "standard_errors": {}, "definitions": {"work_of_separation_J_per_m2": "The energy to part the interface into two relaxed slabs, with the film still strained.", "shortest_distance_across_A": "The shortest distance between an atom of the substrate and one of the film.", "contact_potential_eV": "The film's work function less the substrate's, on the bare faces that join."}, "search": ["the learned potential PET-MAD, with D3's dispersion, relaxed 32 placings, and has a work of separation of 0.99 J/m² for this one", "PdTe ends, before relaxing and in one cell of its face, in Te, Pd₂ at 1.2 Å, Te at 2.4 Å", "VN ends, before relaxing and in one cell of its face, in VN, VN at 2.0 Å"], "other_endings": [], "bonding": "shortest distance across 2.86 Å (V–Te, the film's atom first); contacts within 1.17 times their covalent radii and 0.7 Å of both atoms' shortest: V–Te 4.2 per nm² at 2.86–2.87 Å", "structure": {"cell_A": [[0.0, 5.708, 0.0], [-8.34, 0.0, 0.0], [0.0, 0.0, 40.32]], "symbols": "Te Pd Pd Te Te Pd Pd Te Te Pd Pd Te Te Pd Pd Te Te Pd Pd Te Te Pd Pd Te Te Pd Pd Te Te Pd Pd Te V N V N V N V N V N V N V N V N V N V N V N V N V N V N V N V N V N V N V N V N V N V N V N V N V N V N V N V N V N V N V N V N V N V N V N V N", "substrate_atoms": 32, "positions_from_the_learned_potential_A": [[-4.16, 1.41, 7.03], [-2.08, 0.01, 8.24], [-2.08, 2.82, 8.23], [-8.34, 4.27, 9.25], [-2.08, 1.42, 10.63], [-4.17, 5.69, 11.76], [-4.17, 2.86, 11.76], [-2.08, 4.28, 12.95], [-4.17, 1.43, 14.16], [-2.07, 0.02, 15.36], [-2.07, 2.85, 15.37], [-0.0, 4.29, 16.55], [-2.04, 1.43, 17.84], [-4.17, 0.03, 18.84], [-4.17, 2.84, 18.83], [-2.2, 4.28, 20.03], [-8.33, 1.41, 7.03], [-6.25, 0.01, 8.24], [-6.25, 2.82, 8.23], [-4.16, 4.27, 9.25], [-6.25, 1.42, 10.63], [-8.34, 5.69, 11.76], [-0.0, 2.86, 11.76], [-6.26, 4.28, 12.95], [-8.34, 1.43, 14.16], [-6.28, 0.02, 15.36], [-6.28, 2.85, 15.37], [-4.17, 4.3, 16.45], [-6.29, 1.43, 17.84], [-8.34, 0.0, 19.03], [-8.34, 2.86, 19.03], [-6.13, 4.28, 20.03], [-1.38, 5.4, 33.01], [-8.32, 3.98, 33.29], [-2.77, 3.97, 31.21], [-1.38, 5.4, 31.05], [-1.38, 5.4, 28.99], [-2.77, 3.97, 28.99], [-2.84, 4.16, 27.04], [-1.42, 5.58, 26.89], [-1.44, 5.51, 24.72], [-2.8, 4.13, 24.88], [-2.72, 4.16, 22.77], [-1.36, 5.63, 22.75], [-6.94, 5.4, 33.01], [-5.54, 3.98, 33.29], [-8.33, 3.97, 31.21], [-6.94, 5.4, 31.05], [-6.94, 5.4, 28.99], [-8.33, 3.97, 28.99], [-8.33, 4.25, 27.06], [-6.92, 5.59, 26.89], [-6.89, 5.52, 24.72], [-8.34, 4.18, 24.91], [-8.34, 4.13, 22.91], [-6.97, 5.63, 22.75], [-4.16, 5.4, 33.01], [-2.76, 3.98, 33.29], [-5.55, 3.97, 31.21], [-4.16, 5.4, 31.05], [-4.16, 5.4, 28.99], [-5.55, 3.97, 28.99], [-5.52, 4.17, 27.05], [-4.17, 5.61, 26.87], [-4.18, 5.56, 24.67], [-5.54, 4.13, 24.88], [-5.61, 4.16, 22.78], [-4.16, 5.59, 22.63], [-1.38, 2.55, 33.01], [-8.32, 1.12, 33.29], [-2.77, 1.12, 31.21], [-1.38, 2.54, 31.05], [-1.38, 2.55, 28.99], [-2.77, 1.12, 28.99], [-2.76, 1.36, 27.05], [-1.37, 2.75, 26.88], [-1.35, 2.76, 24.71], [-2.77, 1.3, 24.86], [-2.83, 1.32, 22.89], [-1.38, 2.72, 22.67], [-6.94, 2.55, 33.01], [-5.54, 1.12, 33.29], [-8.33, 1.12, 31.21], [-6.94, 2.54, 31.05], [-6.94, 2.55, 28.99], [-8.33, 1.12, 28.99], [-0.02, 1.3, 27.04], [-6.97, 2.75, 26.88], [-6.99, 2.75, 24.72], [-8.34, 1.26, 24.88], [-8.34, 1.39, 22.92], [-6.94, 2.72, 22.68], [-4.16, 2.55, 33.01], [-2.76, 1.12, 33.29], [-5.55, 1.12, 31.21], [-4.16, 2.54, 31.05], [-4.16, 2.55, 28.99], [-5.55, 1.12, 28.99], [-5.58, 1.37, 27.05], [-4.17, 2.71, 26.86], [-4.16, 2.74, 24.66], [-5.56, 1.3, 24.86], [-5.5, 1.32, 22.89], [-4.16, 2.74, 22.61]], "relaxed_positions_A": [[-4.16, 1.41, 7.03], [-2.08, 0.01, 8.24], [-2.08, 2.82, 8.23], [-8.34, 4.27, 9.25], [-2.08, 1.42, 10.63], [-4.17, 5.69, 11.76], [-4.17, 2.86, 11.76], [-2.08, 4.28, 12.95], [-4.17, 1.43, 14.16], [-2.07, 0.0, 15.37], [-2.07, 2.84, 15.37], [0.0, 4.27, 16.52], [-2.05, 1.42, 17.84], [-4.17, 0.01, 18.81], [-4.17, 2.82, 18.81], [-2.2, 4.27, 20.02], [-8.33, 1.41, 7.03], [-6.25, 0.01, 8.24], [-6.25, 2.82, 8.23], [-4.16, 4.27, 9.25], [-6.25, 1.42, 10.63], [-8.34, 5.69, 11.76], [-0.0, 2.86, 11.76], [-6.26, 4.28, 12.95], [-8.34, 1.43, 14.16], [-6.27, 0.0, 15.37], [-6.27, 2.84, 15.36], [-4.17, 4.28, 16.43], [-6.29, 1.42, 17.83], [-8.34, -0.02, 18.96], [-8.34, 2.85, 18.96], [-6.14, 4.27, 20.02], [-1.4, 5.71, 33.09], [-8.34, 4.28, 33.37], [-2.79, 4.27, 31.29], [-1.4, 5.7, 31.12], [-1.4, 5.7, 29.07], [-2.79, 4.28, 29.07], [-2.91, 4.23, 27.11], [-1.43, 5.65, 26.93], [-1.44, 5.61, 24.73], [-2.86, 4.25, 24.91], [-2.72, 4.29, 22.84], [-1.39, 5.72, 22.69], [-6.96, 5.71, 33.09], [-5.56, 4.28, 33.37], [-8.35, 4.27, 31.29], [-6.96, 5.7, 31.12], [-6.96, 5.7, 29.07], [-8.35, 4.28, 29.07], [-8.32, 4.38, 27.11], [-6.91, 5.71, 26.94], [-6.88, 5.72, 24.73], [-8.32, 4.33, 24.93], [-8.37, 4.23, 22.93], [-6.98, 5.7, 22.68], [-4.18, 5.71, 33.09], [-2.78, 4.28, 33.37], [-5.57, 4.27, 31.29], [-4.18, 5.7, 31.12], [-4.18, 5.7, 29.07], [-5.57, 4.28, 29.07], [-5.48, 4.22, 27.11], [-4.19, 5.74, 26.94], [-4.21, 5.74, 24.72], [-5.53, 4.25, 24.91], [-5.63, 4.3, 22.84], [-4.17, 5.69, 22.65], [-1.4, 2.85, 33.09], [-8.34, 1.43, 33.37], [-2.79, 1.42, 31.29], [-1.4, 2.84, 31.12], [-1.4, 2.85, 29.07], [-2.79, 1.42, 29.07], [-2.68, 1.39, 27.12], [-1.38, 2.88, 26.94], [-1.38, 2.93, 24.74], [-2.73, 1.4, 24.89], [-2.83, 1.44, 22.92], [-1.39, 2.8, 22.68], [-6.96, 2.85, 33.09], [-5.56, 1.43, 33.37], [-8.35, 1.42, 31.29], [-6.96, 2.84, 31.12], [-6.96, 2.85, 29.07], [-8.35, 1.42, 29.07], [-0.05, 1.37, 27.13], [-7.0, 2.87, 26.95], [-7.0, 2.92, 24.74], [-8.36, 1.41, 24.85], [-8.35, 1.38, 22.91], [-6.97, 2.81, 22.7], [-4.18, 2.85, 33.09], [-2.78, 1.43, 33.37], [-5.57, 1.42, 31.29], [-4.18, 2.84, 31.12], [-4.18, 2.85, 29.07], [-5.57, 1.42, 29.07], [-5.63, 1.48, 27.12], [-4.16, 2.76, 26.93], [-4.16, 2.74, 24.71], [-5.6, 1.45, 24.91], [-5.55, 1.4, 22.92], [-4.19, 2.87, 22.69]], "largest_force_eV_per_A": 0.087}, "run_times": ["structure search with the learned potential PET-MAD and D3 (104 atoms): 184 s on 16 vCPUs (AMD EPYC).", "r²SCAN+rVV10 relaxation of a slab in our DFT code, 4 runs (32 to 104 atoms): 110 to 754 s each on 16 vCPUs (AMD EPYC, Intel Xeon).", "r²SCAN+rVV10 single point of a slab in our DFT code, 3 runs (32 to 104 atoms): 47 to 204 s each on 16 vCPUs (AMD EPYC)."]}